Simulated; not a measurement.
{"formula": "C3H4Cl2N4O4", "space_group": "Cc", "property": "Bader charges", "method": {"name": "r²SCAN+rVV10, with Bader's analysis of the density", "program": "our DFT code", "known_error": "In our tests on over 100 crystals, our DFT code's and VASP's mean charges of an element differed by 0.01 e in the median, and by about 0.3 e at most, in perchlorates, where our DFT code's match a calculation with all the electrons."}, "notes": ["Sites are numbered by element in the order of the structure's list, and are given only where an element's atoms differ by 0.05 e or more.", "A Bader charge is not an oxidation state: in a salt it's usually smaller, and in an alloy it also counts how the atoms share the space.", "Our own script averages the atoms' charges, and gives any maximum of the density on a bond between two like atoms of a non-metal or metalloid to those atoms.", "The remaining notes are on the crystal's structure and ground state.", "In a crystal of molecules, the gap in r²SCAN+rVV10 was typically 35 to 45% narrower than by G₀W₀ in our tests."], "values": {"mean_charges_e": {"C": 0.72, "H": 0.17, "O": -0.43, "N": -0.27, "Cl": -0.02}, "charges_of_unlike_sites_e": {"C1": 1.32, "C2": 0.51, "C3": 0.34, "H1": 0.09, "H2": 0.04, "H3": 0.06, "H4": 0.49, "N1": -1.29, "N2": 0.54, "N3": 0.57, "N4": -0.93, "Cl1": 0.04, "Cl2": -0.08}, "mean_basin_volumes_Å3": {"C": 6.8, "H": 5.3, "O": 15.4, "N": 9.6, "Cl": 27.1}}, "structure": {"cell": {"a": 5.901, "b": 16.4, "c": 8.336, "beta": 100.32}, "sites": [["C", "4a", 0, 0.0877, 0], ["C", "4a", 0.1392, 0.1495, 0.1118], ["C", "4a", 0.1644, 0.1327, 0.7572], ["H", "4a", 0.0791, 0.1357, 0.6305], ["H", "4a", 0.1828, 0.1947, 0.8039], ["H", "4a", 0.3351, 0.1056, 0.7638], ["H", "4a", 0.4338, 0.4629, 0.2798], ["O", "4a", 0.1717, 0.2938, 0.1205], ["O", "4a", 0.1929, 0.0873, 0.3726], ["O", "4a", 0.3566, 0.2585, 0.4844], ["O", "4a", 0.4341, 0.3178, 0.8246], ["N", "4a", 0.0206, 0.0837, 0.8443], ["N", "4a", 0.0485, 0.238, 0.0665], ["N", "4a", 0.0822, 0.1383, 0.2889], ["N", "4a", 0.3664, 0.455, 0.5772], ["Cl", "4a", 0.1888, 0.4787, 0.9537], ["Cl", "4a", 0.433, 0.1438, 0.1228]], "relaxed_in": "r²SCAN+rVV10", "starting_structure": "a measured one from the Crystallography Open Database"}, "ground_state": {"method": "r²SCAN+rVV10", "program": "our DFT code", "energy_above_hull_meV_per_atom": 662, "magnetic_order": "none"}, "run_times": {"this_property": ["Our DFT code, r²SCAN+rVV10 single point with Bader charges (34 atoms, 108 k-points): 33 s on 16 vCPUs (AMD EPYC)."]}}